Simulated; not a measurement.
{"formula": "Cu2Si", "space_group": "P-62m", "property": "relaxed structure and formation energy", "method": {"name": "r²SCAN", "program": "dft", "known_error": "On alloys and other crystals with few anions or none in our tests, it missed measured formation enthalpies by 0.05 eV per atom and volumes by 1.5% on average. Its competing phases and elements may have used one too. Put on one zero, their energies agreed within 0.13 meV per atom in nine of ten, but about one magnetic run in fifty ended in another state."}, "notes": ["A learned potential took the relaxation's first steps, and DFT finished it. No distortion of lower symmetry was looked for, except any that an order of spins or orbitals brings, so the crystal may be unstable against one.", "The hull is built from a list of measured and predicted phases of these elements, in the same method. Most of those were relaxed by a learned potential and then loosely by DFT, which in a few left the potential's cell as it was.", "In our tests the cohesive energies of 22 transition metals missed by 0.4 eV per atom on average, and a compound carries its elements' errors in proportion.", "The states at the Fermi level are averaged over about 0.1 eV.", "A label such as Cu1 counts that element's sites, in the structure's order.", "The formation energy is relative to fcc Cu and diamond Si.", "Our list of phases has no other structure of this formula, so none was compared."], "structure": {"cell": {"a": 6.891, "c": 2.636}, "sites": [["Cu", "3f", 0.3697, 0, 0], ["Cu", "3g", 0.7018, 0, 0.5], ["Si", "1a", 0, 0, 0], ["Si", "2d", "1/3", "2/3", 0.5]], "relaxed_in": "r²SCAN", "before_relaxation": {"source": "a calculated one from the Alexandria database", "space_group": "P-62m", "cell": {"a": 6.982, "c": 2.66}, "sites": [["Cu", "3f", 0.3685, 0, 0], ["Cu", "3g", 0.7015, 0, 0.5], ["Si", "1a", 0, 0, 0], ["Si", "2d", "1/3", "2/3", 0.5]]}}, "values": {"formation_energy_eV_per_atom": 0.029, "energy_above_hull_meV_per_atom": 96, "cohesive_energy_eV_per_atom": 4.12, "band_gap_eV": 0.0, "states_at_fermi_level_per_eV_per_atom": 0.22, "unenhanced_sommerfeld_coefficient_mJ_per_K2_per_mol_of_atoms": 0.52, "density_g_per_cm3": 7.13, "volume_Å3_per_atom": 12.04, "magnetic_order": "none", "dimensions_of_bonding": 3, "is_polar": false, "nearest_neighbours_Å": {"Cu–Si": 2.43}, "neighbours": {"Cu1": "5 Si at 2.55 Å and 8 Cu (4 at 2.64 and 4 at 2.69 Å)", "Cu2": "4 Si (2 at 2.43 and 2 at 2.44 Å) and 8 Cu (4 at 2.64 and 4 at 2.69 Å) [anticuboctahedron]", "Si1": "9 Cu (6 at 2.44 and 3 at 2.55 Å) and 2 Si at 2.64 Å", "Si2": "9 Cu (3 at 2.43 and 6 at 2.55 Å) and 2 Si at 2.64 Å"}, "lowest_mixture_of_other_formulas": [{"formula": "Cu4Si", "space_group": "P2_13", "share_of_atoms": 0.833, "formation_energy_eV_per_atom": -0.081, "structure_is_from": "our own calculations"}, {"formula": "Si", "share_of_atoms": 0.167}], "energy_above_that_mixture_meV_per_atom": 96}, "notes_on_the_results": {"notes": ["The relaxed crystal is itself among the listed phases, one from Alexandria.", "No lower state came from starting with parallel spins."]}, "run_times": {"relaxation_and_ground_state": ["The learned potential PET-MAD, first guess at the structure, which DFT may not use (9 atoms): 8 s on 4 vCPUs (Intel Xeon).", "r²SCAN single point, 5 runs (9 atoms): from 9 s (325 k-points, spin-polarised, light settings) to 14 s (931 k-points) on 4 vCPUs, summing to 54 s.", "r²SCAN relaxation, 2 runs (9 atoms): 17 s (504 k-points, 5 steps) and 23 s (931 k-points, 6 steps) on 4 vCPUs.", "r²SCAN single point with band energies (9 atoms, 540 k-points, bands at 200 k-points): 28 s on 4 vCPUs (Intel Xeon Platinum 8488C).", "Together these used 8.7 vCPU-minutes."]}}